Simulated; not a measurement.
{"property": "core-level binding energies and their shifts (XPS)", "surface": "hydroxylated anatase TiO₂(001), with 4.7 terminal OH per nm²", "species": "What this step leaves on the surface.", "step": "Later ligand exchange, on hydroxylated anatase TiO₂(001), with 4.7 terminal OH per nm²: first TiCp(NMe₂)₃ binds at O–H and loses NMe₂ as HNMe₂; and in this step the grafted group loses NMe₂ as HNMe₂ to another O–H", "equation": "O–H* + O–Ti(C₅H₅)(NMe₂)₂* → (O)₂Ti(C₅H₅)(NMe₂)* + HNMe₂", "notation": "A star marks what is bound to the surface. The atoms before a grafted atom count the surface's hydrogens that its ligands have taken, and it may be bonded to more. Cp is cyclopentadienyl and NMe₂ is dimethylamido.", "molecules": ["TiCp(NMe₂)₃, (cyclopentadienyl)tris(dimethylamido)titanium", "HNMe₂, dimethylamine"], "structure_from": "r²SCAN+rVV10 in our DFT code relaxed it, after a search with a learned potential. In that functional the step's energy is +0.01 eV, where a negative one is downhill. That doesn't show that the step occurs, and the product may have lower forms.", "series": ["Core levels after a step on several surfaces: first TiCp(NMe₂)₃ binds at X–H and loses NMe₂ as HNMe₂; and in this step the grafted group loses NMe₂ as HNMe₂ to another X–H, changing the surface", "Core levels after a step on hydroxylated anatase TiO₂(001), with 4.7 terminal OH per nm²: first a precursor of Ti binds at O–H and loses NMe₂ as HNMe₂; and in this step the grafted group loses NMe₂ as HNMe₂ to another O–H, changing the rest of the precursor", "Core levels after a step on hydroxylated anatase TiO₂(001), with 4.7 terminal OH per nm²: TiCp(NMe₂)₃ loses one NMe₂ after another, the first as it arrives from the gas, changing the number of ligands already lost"], "slab": "The slab was cut from the bulk crystal, with 4 trilayers, of which the lowest 2 are held. Split water has opened every third row of its Ti–O–Ti bridges, at places that were sought with the learned potential PET-MAD and ranked in r²SCAN+rVV10. Its back has the same ending, which is held too. Here its cell has 78 O, 37 Ti, 21 H, 7 C and N in all, on 1.28 nm², which makes 0.78 of the added species per nm². The spacing of the opened rows is this cell's, and the slab leaves out the real clean face's reconstruction. One OH in six gives no hydrogen bond.", "definition": "A binding energy is the energy that takes one electron out of that atom's core shell, with the other electrons relaxed and the nuclei held, as in the main line of an X-ray photoelectron spectrum (XPS). It counts from the clean face's vacuum level, with the substrate's own lines held where they are on the clean face, as spectra are aligned in practice. A measured spectrum counts from the sample's Fermi level, and so lies several eV lower, so it's the distances between the lines here, the substrate's included, that compare with one. A shift is this line less the other, so that a positive one is a higher binding energy. Its initial-state part is the change in the depth of the shell's Kohn–Sham level without a hole, and its final-state part is the rest, which is negative where the hole is better screened. Satellites, multiplets and vibrations are left out.", "method": "Plane-wave PAW DFT in VASP 6.6.1, in r²SCAN, HSE06 and PBEsol, all on that one structure, with a cutoff of 450 eV, real-space projectors, Gaussian smearing of 0.05 eV, a shifted 2×2 mesh, and the Coulomb kernel cut off across the vacuum. The PAW files are O, Ti_sv, H, C and N_GW. Each energy is the difference of two self-consistent total energies, with and without the hole (ΔSCF). The hole is spherical and has no spin, and the rest of the core is frozen. The runs have no spin. The electron leaves the slab. Our own classical correction turns the thin slab, with a hole in every cell, into a thick solid with one hole. It treats the hole as a charge in a layered dielectric (after Komsa and Pasquarello, Phys. Rev. Lett. 110, 095505, 2013), whose permittivity is the slab's own answer to a field in r²SCAN. With a hole the bands' fillings are held, with few or no empty bands, so VASP's warnings of too few bands and of their order are expected. The energy is minimised until a step gains under 3 meV, or for at most 16 steps (twice, if those still gain over 30), in PBEsol from the ground state's orbitals, and then in each other functional from the last one's. That aims at the state which grows out of the ground state, though where the hole pulls an empty level down, electrons can drift into it. HSE06 took one point of that mesh, plus r²SCAN's change from there to the whole mesh. Charges are Bader's, from critic2, and count the hole's own. They're only a rough guide to a shift, since a hole makes its atom's basin swell, and the border between two atoms of one element moves easily. So a species' gain of Bader electrons overstates what the hole draws from the slab, most of all where its atom is bonded to the surface. A bond here is a distance within about 0.4 Å of the sum of two covalent radii.", "scale": "The calculation gives only differences, so each functional is made to match one measured line of each element, which no shift depends on: Ti 2p3/2 at 453.8 eV from the Fermi level in titanium (as given by the X-Ray Data Booklet), with HSE06 made to match r²SCAN on TiCl4 gas instead; N 1s at 405.52 eV in NH3 gas (as given by Jana and Herbert, 2023); C 1s at 290.84 eV in CH4 gas (as given by Wang and Chong, 2025); O 1s at 539.9 eV in H2O gas (as given by Ozaki et al., 2016). ", "known_errors": "Our lab check was on OH, water and small molecules on oxides, half of them on TiO₂. r²SCAN missed 14 measured shifts between two lines of one element in one sample by 0.30 eV on average, or 11% of their mean size (HSE06 by 0.31 eV and PBEsol by 0.29 eV), and by 1.1 at most, and had the right sign in 14 of the 14 of 0.2 eV or more. It missed 4 distances between lines of unlike elements by 0.34 eV on average, or 0.16% (HSE06 by 0.26 eV and PBEsol by 0.53 eV), and by 0.5 at most. That met our own marks. It had no case like this one, with such a species on this sort of substrate, so these values' errors may be larger. A transition metal's own line in a compound is less sure: r²SCAN missed 6 measured shifts of Ti, Cr, Fe and Co between gases by 0.45 eV on average, or 18% (HSE06 by 0.30 eV). The scale of Ti is set in a metallic crystal, and carries over to other materials less well. On such scales r²SCAN's binding energies of gases were off from measurements by -0.1 to +0.1 eV for Sn, -1.2 to -0.3 eV for Ti, -1.1 to -0.3 eV for Cr, +0.3 to +0.4 eV for Fe and +0.2 to +0.9 eV for Co (at most 0.3%), and no other element was tested. A distance between such a line and another element's has that error too, and shifts between like compounds should be surer. On the molecules by which we chose the PAW files, r²SCAN's shifts differed on average from those of all-electron PySCF, whose whole core relaxes, by 0.09 eV for Ti (3%; 3 molecules; 0.10 eV in the final-state part alone), 0.04 eV for N (1%; 8 molecules; 0.02 eV in the final-state part alone), 0.05 eV for C (1%; 10 molecules; 0.03 eV in the final-state part alone) and 0.03 eV for O (2%; 8 molecules; 0.05 eV in the final-state part alone). In tests on a few insulators and semiconductors, a line moved by 0.03 eV on average and 0.16 at most with the holes twice as far apart, at the same coverage (21 holes, in PBEsol); by 0.03 eV on average and 0.10 at most with a thicker slab (9 holes, in PBEsol); by 0.01 eV on average and 0.08 at most with a finer k-mesh (15 holes, in PBEsol); by 0.03 eV on average and 0.13 at most with a cutoff of 600 eV and exact projectors (9 holes, in r²SCAN). Between our thin slabs of one compound, the distance of the substrate's own lines from each other varies by up to about 0.4 eV (0.7 in SrTiO₃). No shift of a surface species from a free molecule was checked against measurements, and such a one also has the error of the face's vacuum level. The lines are for this coverage, and include the field of the species in the other cells. In three PBEsol tests outside metals, a quarter of the coverage moved a line by 0.14 to 0.37 eV, or 14 to 27% of the species' change to the vacuum level. A line also depends on its structure: bonds 0.02 Å shorter moved one molecule's Hf 4f by 0.22 eV.", "substrate": {"about": "Its own lines are of a hole on one atom near the clean slab's middle, which is only 5 Å under its outermost atoms, moved by their initial-state shifts to the mean of that element's atoms there.", "binding_energy_eV": {"Ti 2p3/2": {"r²SCAN": 463.5, "HSE06": 463.84, "PBEsol": 463.03}, "O 1s": {"r²SCAN": 535.65, "HSE06": 535.76, "PBEsol": 535.69}}, "standard_deviation_of_those_atoms'_levels_in_r²SCAN_eV": {"Ti": 0.06, "O": 0.12}, "electronic_permittivity_in_the_slab's_middle_in_r²SCAN": 5.7, "change_of_the_vacuum_level_from_the_clean_face's_in_r²SCAN_eV": -0.63}, "lines": [{"line": "Ti 2p3/2", "atom": "Ti1", "which_is": "Ti in C7H11NTi, bonded to N and 5 C, and to 2 O of the surface", "atoms_like_it_with_itself": 1, "bond_lengths_ang": {"N": [1.9], "C": [2.37, 2.38, 2.38, 2.4, 2.41], "surface O": [1.85, 1.85]}, "height_over_the_clean_face's_outermost_heavy_atom_ang": 1.3, "binding_energy_eV": {"r²SCAN": 461.91, "HSE06": 461.88, "PBEsol": 461.65}, "shifts": [{"from": "the substrate's own line", "eV": {"r²SCAN": -1.59, "HSE06": -1.96, "PBEsol": -1.38}, "initial-state_part_in_r²SCAN_eV": -1.65, "final-state_part_in_r²SCAN_eV": 0.06}, {"from": "free TiCp(NMe2)3's Ti bonded to 3 N and 5 C", "eV": {"r²SCAN": 1.19, "HSE06": 1.22, "PBEsol": 1.17}, "initial-state_part_in_r²SCAN_eV": 1.89, "final-state_part_in_r²SCAN_eV": -0.7}], "in_r²SCAN": {"bader_charge_without_and_with_the_hole_e": [2.07, 1.82], "species'_gain_of_bader_electrons_with_the_hole": 0.46, "correction_for_the_hole's_images_already_included_eV": 2.89}}, {"line": "N 1s", "atom": "N2", "which_is": "N in C7H11NTi, bonded to 2 C and Ti", "atoms_like_it_with_itself": 1, "bond_lengths_ang": {"C": [1.45, 1.45], "Ti": [1.9]}, "height_over_the_clean_face's_outermost_heavy_atom_ang": 1.9, "binding_energy_eV": {"r²SCAN": 402.91, "HSE06": 402.95, "PBEsol": 403.09}, "shifts": [{"from": "free TiCp(NMe2)3's N bonded to 2 C and Ti", "eV": {"r²SCAN": 0.14, "HSE06": 0.17, "PBEsol": 0.11}, "initial-state_part_in_r²SCAN_eV": 1.19, "final-state_part_in_r²SCAN_eV": -1.05}], "in_r²SCAN": {"bader_charge_without_and_with_the_hole_e": [-1.22, -1.18], "species'_gain_of_bader_electrons_with_the_hole": 0.24, "correction_for_the_hole's_images_already_included_eV": 2.9}}, {"line": "C 1s", "atom": "C3", "which_is": "C in C7H11NTi, bonded to H, 2 C and Ti", "atoms_like_it_with_itself": 5, "bond_lengths_ang": {"H": [1.08], "C": [1.41, 1.42], "Ti": [2.37]}, "height_over_the_clean_face's_outermost_heavy_atom_ang": 2.9, "binding_energy_eV": {"r²SCAN": 289.76, "HSE06": 289.9, "PBEsol": 289.8}, "shifts": [{"from": "free TiCp(NMe2)3's C bonded to H, 2 C and Ti", "eV": {"r²SCAN": 0.03, "HSE06": 0.05, "PBEsol": 0.02}, "initial-state_part_in_r²SCAN_eV": 0.94, "final-state_part_in_r²SCAN_eV": -0.91}], "in_r²SCAN": {"bader_charge_without_and_with_the_hole_e": [-0.21, -1.28], "species'_gain_of_bader_electrons_with_the_hole": 0.21, "range_of_the_like_atoms'_initial-state_shifts_from_this_one_eV": [-0.18, 0.08], "correction_for_the_hole's_images_already_included_eV": 2.99}}, {"line": "C 1s", "atom": "C4", "which_is": "C in C7H11NTi, bonded to 3 H and N", "atoms_like_it_with_itself": 2, "bond_lengths_ang": {"H": [1.09, 1.09, 1.1], "N": [1.45]}, "height_over_the_clean_face's_outermost_heavy_atom_ang": 2.4, "binding_energy_eV": {"r²SCAN": 290.61, "HSE06": 290.64, "PBEsol": 290.58}, "shifts": [{"from": "free TiCp(NMe2)3's C bonded to 3 H and N", "eV": {"r²SCAN": -0.07, "HSE06": -0.03, "PBEsol": -0.11}, "initial-state_part_in_r²SCAN_eV": 0.88, "final-state_part_in_r²SCAN_eV": -0.95}], "in_r²SCAN": {"bader_charge_without_and_with_the_hole_e": [0.35, -0.76], "species'_gain_of_bader_electrons_with_the_hole": 0.16, "range_of_the_like_atoms'_initial-state_shifts_from_this_one_eV": [0.0, 0.06], "correction_for_the_hole's_images_already_included_eV": 2.96}}, {"line": "O 1s", "atom": "O5", "which_is": "surface O bonded to Ti, and to Ti of the species", "atoms_like_it_with_itself": 2, "bond_lengths_ang": {"Ti": [1.76], "species Ti": [1.85]}, "height_over_the_clean_face's_outermost_heavy_atom_ang": 0.1, "binding_energy_eV": {"r²SCAN": 535.49, "HSE06": 535.5, "PBEsol": 535.58}, "shifts": [{"from": "the substrate's own line", "eV": {"r²SCAN": -0.16, "HSE06": -0.26, "PBEsol": -0.11}, "initial-state_part_in_r²SCAN_eV": -0.37, "final-state_part_in_r²SCAN_eV": 0.21}], "in_r²SCAN": {"bader_charge_without_and_with_the_hole_e": [-1.09, -0.7], "correction_for_the_hole's_images_already_included_eV": 2.66}}], "agreement_of_the_functionals": {"shifts_whose_sign_they_agree_on": 4, "shifts_whose_sign_they_disagree_on": 0, "other_shifts_within_0.1_eV_of_zero_in_one_or_more": 2, "their_mean_span": "0.16 eV, or 30% of the shifts' mean size"}, "clean_face's_top_atoms'_binding_energies_in_r²SCAN_eV": ["O bonded to H and Ti, 0.1 Å deep: 536.17", "O bonded to H and Ti, 0.1 Å deep: 536.97", "Ti bonded to 5 O, 1.7 Å deep: 463.21", "O bonded to 2 Ti, 0.9 Å deep: 535.73", "O bonded to 3 Ti, 1.9 Å deep: 535.79", "O bonded to 3 Ti, 3.5 Å deep: 535.63"], "structure": {"about": "In Å, with z along the outward normal. The atoms with lines are numbered, and the rest of the species and the slab's nearest atoms follow.", "cell_ang": [[11.325, 0.0, 0.0], [0.0, 11.325, 0.0], [0.0, 0.0, 26.0]], "atoms": ["Ti1 0.00 0.00 0.00", "N2 1.79 -0.11 0.61", "C3 -1.22 -1.12 1.70", "C4 2.27 -1.38 1.12", "O5 -0.07 1.43 -1.17", "C -1.00 1.14 1.84", "C -0.50 -0.08 2.33", "C -2.19 -0.54 0.84", "C -2.05 0.86 0.92", "H -0.63 2.13 2.09", "H 0.30 -0.20 3.03", "H -1.05 -2.18 1.82", "H -2.87 -1.07 0.20", "H -2.61 1.58 0.35", "C 2.43 1.02 1.25", "H 2.06 1.96 0.82", "H 3.51 0.99 1.09", "H 2.24 1.03 2.33", "H 3.34 -1.49 0.93", "H 1.77 -2.21 0.62", "H 2.10 -1.47 2.21", "Ti -0.11 2.32 -2.70", "O -0.15 -1.39 -1.21", "O -4.36 -1.24 -1.45", "O -4.15 1.31 -1.36", "H -4.14 0.31 -1.37", "O -7.36 -1.26 -1.43", "O -7.29 1.29 -1.38", "H -7.49 -0.27 -1.36", "H -6.35 1.36 -1.14", "O -0.10 4.04 -2.17", "O 1.79 2.04 -3.18", "H -5.32 -1.29 -1.25", "O -2.00 2.08 -3.18", "Ti -3.91 -2.36 -2.85", "Ti -3.90 2.36 -2.79", "Ti -0.13 -2.31 -2.71", "O -0.11 1.89 -4.72"]}, "run_times": ["the ground state of a slab in VASP, in PBEsol and then r²SCAN, with its answer to a field (144 atoms): 1,458 s on 16 vCPUs (Intel Xeon).", "the ground state of a slab in VASP, in PBEsol and then r²SCAN and then HSE06 (144 atoms): 3,593 s on 16 vCPUs (Intel Xeon).", "a core hole of a slab in VASP, in PBEsol and then r²SCAN, 5 runs (144 atoms): 621 to 934 s each on 16 vCPUs (AMD EPYC, Intel Xeon).", "a core hole of a slab in VASP, in PBEsol and then r²SCAN and then HSE06, 5 runs (144 atoms): 2,301 to 3,256 s each on 16 vCPUs (AMD EPYC, Intel Xeon)."]}